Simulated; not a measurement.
{"formula": "TaP2O7", "space_group": "Pa-3", "property": "effective masses", "method": {"name": "r²SCAN without spin–orbit coupling or phonons, as the bare bands' conductivity masses, averaged over each edge's carriers at 300 K", "program": "The DFT code and BoltzTraP2 26.3.1", "known_error": "We have no test on magnets or on bands as narrow as its holes', whose masses depend strongly on the functional, and whose real carriers often hop as small polarons."}, "notes": ["The distance to the next band is the least at one k-point, among the states within 0.1 eV of the edge.", "The masses are averaged over magnetic domains.", "A density-of-states mass is that of one band with both spins which would hold as many carriers.", "Spin–orbit coupling on its heavy atoms can change the masses markedly.", "The moments are held in their order, which a real crystal may have lost at 300 K. Another order, even of nearly the same energy, can halve or double a heavy mass.", "Coordinates of k are in the reciprocal axes of the conventional cell.", "The remaining notes are on the crystal's structure and ground state.", "The magnetic orders were compared without spin–orbit coupling, which is strong on Ta, and can change which is lowest.", "r²SCAN can choose the wrong magnetic order, or give one to a crystal that really has none."], "caution": "Some of these results are doubtful; see the notes after them.", "structure": {"cell": {"a": 8.355}, "sites": [["Ta", "4a", 0, 0, 0], ["P", "8c", 0.3911, 0.3911, 0.3911], ["O", "4b", 0.5, 0.5, 0.5], ["O", "24d", 0.0568, 0.7203, 0.4174]], "relaxed_in": "r²SCAN", "starting_structure": "a calculated one from the Materials Project"}, "values": {"electron_mass_mₑ": 2.3, "electron_density_of_states_mass_mₑ": 2.3, "effective_density_of_conduction_states_at_300_K_per_cm3": 8.9e+19, "conduction_bottom_at": "Γ", "distance_to_the_next_conduction_band_of_its_spin_eV": 0.0, "distance_to_the_conduction_bottom_of_the_other_spin_eV": 0.36, "hole_mass_mₑ": 6.5, "hole_density_of_states_mass_mₑ": 12, "effective_density_of_valence_states_at_300_K_per_cm3": 1e+21, "valence_top_at": "near k = (0.43, 0.03, 0.32)", "distance_to_the_next_valence_band_of_its_spin_eV": 0.0, "distance_to_the_valence_top_of_the_other_spin_eV": "over 3"}, "ground_state": {"method": "r²SCAN", "program": "dft", "energy_above_hull_meV_per_atom": 87, "magnetic_order": "ferromagnetic"}, "notes_on_the_results": {"notes": ["Holes, whose edge lies at a point near k = (0.43, 0.03, 0.32): 6.53 mₑ in all directions. Their density-of-states mass, that of one band with both spins which would hold as many carriers as all their valleys do, is 11.8 mₑ. At the edge's own wavevector, the next band of its spin lies 0.01 eV lower. Among the states within 0.1 eV of the edge, that vertical distance falls to zero. The other spin's edge lies about 4.63 eV lower.", "The gap of these bands, 0.39 eV, is well under HSE06's, 1.52, but HSE06 can overstate the gaps of such compounds, so either may be the nearer.", "The real crystal may be a metal, without these band edges.", "The remaining notes are on the crystal's structure and ground state.", "Another structure of this formula, one built by analogy with a form of VP₂O₇, in space group P2_1, lies 15 meV per atom below the crystal.", "A distortion to a lower symmetry strains the crystal by up to 1.3% and shifts atoms by up to 0.03 Å, which is averaged out in the structure that is given.", "Without a U, the gap in r²SCAN of a compound with moments on an open d shell can be several times too narrow."]}, "run_times": {"this_property": ["r²SCAN single point with band energies, 7 runs (40 atoms, 96 k-points, spin-polarised): from 28 s (bands at 1 k-point) to 3.3 min (bands at 243 k-points) on 16 vCPUs, summing to 12 min.", "BoltzTraP2, band interpolation and Boltzmann transport (40 atoms, 15 bands, 648 irreducible k-points): 11 s on 4 vCPUs (AMD EPYC).", "Together these used 3.3 vCPU-hours."]}}